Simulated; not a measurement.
{"formula": "C20H20N2O8Zn", "space_group": "P-1", "property": "band gap", "method": {"name": "HSE06, without phonons or spin–orbit coupling, but for the values that name the coupling", "program": "dft", "known_error": "In our tests on 150 semiconductors to which it gave 1 to 4 eV, HSE06 missed the measured gap by 0.3 eV on average, and was up to about 1 eV too narrow in ionic ones."}, "notes": ["Coordinates of k are in the reciprocal axes of the conventional cell."], "structure": {"cell": {"a": 5.623, "b": 7.922, "c": 10.612, "alpha": 105.76, "beta": 96.27, "gamma": 98.45}, "sites": [["N", "2i", 0.005, 0.1944, 0.1866], ["H", "2i", 0.1303, 0.7739, 0.3885], ["H", "2i", 0.1307, 0.9894, 0.6054], ["H", "2i", 0.2386, 0.5581, 0.2487], ["H", "2i", 0.2593, 0.2405, 0.9448], ["H", "2i", 0.3155, 0.7335, 0.8766], ["H", "2i", 0.3278, 0.5157, 0.6663], ["H", "2i", 0.3262, 0.1432, 0.2683], ["H", "2i", 0.3392, 0.3507, 0.4887], ["H", "2i", 0.3859, 0.5432, 0.108], ["H", "2i", 0.4581, 0.1165, 0.9326], ["Zn", "1a", 0, 0, 0], ["C", "2i", 0.0022, 0.4372, 0.4346], ["C", "2i", 0.1298, 0.719, 0.1264], ["C", "2i", 0.1729, 0.7109, 0.7933], ["C", "2i", 0.1801, 0.5894, 0.6729], ["C", "2i", 0.1844, 0.2214, 0.2879], ["C", "2i", 0.1896, 0.3393, 0.4117], ["C", "2i", 0.2938, 0.8709, 0.4366], ["C", "2i", 0.2924, 0.9926, 0.5586], ["C", "2i", 0.3217, 0.635, 0.1884], ["C", "2i", 0.4961, 0.1227, 0.6223], ["O", "2i", 0.0853, 0.3597, 0.8943], ["O", "2i", 0.2086, 0.8619, 0.099], ["O", "2i", 0.3325, 0.155, 0.9846], ["O", "2i", 0.4692, 0.2398, 0.7384]], "relaxed_in": "r²SCAN+rVV10", "starting_structure": "a measured one from the Crystallography Open Database"}, "values": {"band_gap_eV": 2.63, "gap_type": "indirect, but nearly direct", "valence_top_at": "zone-boundary point k = (0.5, −0.5, 0)", "conduction_bottom_at": "zone-boundary point k = (0.5, −0.5, 0.5)", "least_direct_gap_eV": 2.65, "least_direct_gap_at": "zone-boundary point k = (0.5, −0.5, 0)", "band_gap_with_spin_orbit_eV": 2.63}, "ground_state": {"method": "r²SCAN+rVV10", "program": "dft", "energy_above_hull_meV_per_atom": 190, "band_gap_eV": 1.8, "magnetic_order": "none"}, "notes_on_the_results": {"notes": ["Spin–orbit coupling doesn't change the gap in r²SCAN on this structure, and so is taken not to change HSE06's."]}, "run_times": {"this_property": ["HSE06 single point with band energies (51 atoms, 24 k-points, bands at 4 k-points): 29 s on 32 vCPUs (AMD EPYC).", "r²SCAN single point, 2 runs (51 atoms): 8 s (24 k-points) and 17 s (96 k-points) on 16 vCPUs (AMD EPYC).", "r²SCAN single point with band energies, 2 runs (51 atoms, 24 k-points): 11 s (bands at 68 k-points) and 21 s (bands at 114 k-points) on 16 vCPUs (AMD EPYC).", "r²SCAN+SOC single point with band energies (51 atoms, 24 k-points, with a search for the band edges over many further k-points): 19 s on 16 vCPUs (AMD EPYC).", "Together these used 36 vCPU-minutes.", "Of these, the runs added for a study of the band edges with spin–orbit coupling (methods run: r²SCAN, r²SCAN+SOC) used 20 vCPU-minutes.", "A calculation may also rest on runs that weren't added for it."]}}